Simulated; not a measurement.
{"formula": "BaLaAuTe3", "space_group": "Pnma", "property": "orbital make-up of the electronic states", "method": {"name": "r²SCAN+rVV10, with Löwdin's projections of the states", "program": "our DFT code", "known_error": "In our tests on 61 crystals, our DFT code and VASP agreed within 0.05 eV on a centre and 1 point on a share nine times in ten, but another choice of orbitals often changes a share by 10 to 60% of itself, and typically moves a centre by 0.1 eV, or by 0.3 for an early metal's d and 0.7 for a metal's p."}, "notes": ["Our DFT code projects the states on free atoms' orbitals, made orthogonal by Löwdin's method, and our own script averages over energy, so counts and shares are approximate.", "A shell's centre is the mean energy of the middle 80% of its filled states, over all its element's atoms, and its marks are the means around their 10% and 90% points. Its count includes its share of the bonds, so a formally empty shell has one too.", "Energies are from the valence-band top, and states are counted down to −12 eV, or −17 for Ba 5p, La 5d, Te 5s and Te 5p. A shell may have gaps between its marks, so its centre is a mean and needn't be a level. Weight in a distant band can pull a mark far out, and the centre too.", "The shares of the highest filled and the lowest empty state are means over any states that are degenerate with them. Those within 0.3 eV can differ, since a flatter band nearby can outweigh that state.", "The rest of the states lies in shells that aren't named, such as most elements' outer s, or in no orbital, as between the atoms. Most metals' empty p shells aren't projected on, so their neighbours' counts and shares take in part of that weight.", "The empty d shell of Ba is projected on for the shares, and not for the counts.", "The d shells of Ba and La are wide enough to take in part of the neighbours' states, so their weight in the filled states can be too high.", "The f shell of La is empty in the free atom, so its count is mixed in from other states, and its weight in the filled states depends much on the projection.", "r²SCAN puts the empty f levels of La too low, so their share of the lowest empty states can be too high.", "These states are calculated without spin–orbit coupling, which would split Au 5d, Ba 5p and Te 5p.", "The remaining notes are on the crystal's structure and ground state.", "Without spin–orbit coupling, a narrow gap in r²SCAN+rVV10 of a compound of Sb, Te, Hg or Tl can be too wide as well as too narrow.", "With spin–orbit coupling a gap in r²SCAN+rVV10 is usually too narrow, so it needn't be nearer the real one than the gap without."], "caution": "The crystal's structure or ground state is in some doubt; see the notes after the results.", "structure": {"cell": {"a": 13.246, "b": 4.656, "c": 12.771}, "sites": [["Ba", "4c", 0.196, 0.25, 0.0214], ["La", "4c", 0.0177, 0.25, 0.3234], ["Au", "4c", 0.2995, 0.25, 0.7591], ["Te", "4c", 0.1105, 0.25, 0.5596], ["Te", "4c", 0.291, 0.25, 0.3087], ["Te", "4c", 0.4703, 0.25, 0.6412]], "relaxed_in": "r²SCAN+rVV10", "starting_structure": "a calculated one from the Open Quantum Materials Database"}, "values": {"filled_shells": {"Ba 5p": {"electrons_per_atom": 6.0, "centre_eV": -13.28, "lower_mark_eV": -13.4, "upper_mark_eV": -12.7}, "La 5d": {"electrons_per_atom": 1.9, "centre_eV": null, "lower_mark_eV": null, "upper_mark_eV": -0.9}, "La 4f": {"electrons_per_atom": 0.2, "centre_eV": -1.3, "lower_mark_eV": -4.0, "upper_mark_eV": -0.4}, "Au 5d": {"electrons_per_atom": 9.7, "centre_eV": -4.17, "lower_mark_eV": -5.1, "upper_mark_eV": -2.3}, "Te 5s": {"electrons_per_atom": 1.8, "centre_eV": -10.62, "lower_mark_eV": -11.4, "upper_mark_eV": -8.5}, "Te 5p": {"electrons_per_atom": 4.8, "centre_eV": -2.05, "lower_mark_eV": -4.5, "upper_mark_eV": -0.7}}, "shares_within_0.3_eV_of_the_valence_band_top_percent": {"Te 5p": 73, "Au 5d": 10, "La 5d": 6, "Ba 5d": 5, "La 4f": 2, "the rest": 5}, "shares_within_0.3_eV_of_the_conduction_band_bottom_percent": {"La 5d": 38, "Ba 5d": 25, "Te 5p": 14, "La 4f": 7, "Au 5d": 4, "Te 5s": 1, "the rest": 11}, "shares_of_the_highest_filled_state_percent": {"Te 5p": 66, "Au 5d": 14, "La 5d": 10, "La 4f": 3, "Ba 5d": 3, "the rest": 3}, "shares_of_the_lowest_empty_state_percent": {"La 5d": 32, "Ba 5d": 29, "Te 5p": 17, "Au 5d": 7, "La 4f": 5, "Te 5s": 1, "the rest": 10}}, "ground_state": {"method": "r²SCAN+rVV10", "program": "our DFT code", "energy_above_hull_meV_per_atom": 6, "magnetic_order": "none"}, "notes_on_the_results": {"notes": ["Part of La 5d lies far down, among the s bands, which pull its lower mark down to −8.8 eV, and can pull its centre too, which comes out at −2.65 eV, so neither is given as a value.", "The highest energy at which Ba 5p holds most of the states is −13.10 eV, and the next band begins 1.40 eV above that.", "The remaining notes are on the crystal's structure and ground state.", "The crystal lies 6 meV per atom above another structure of this formula, one from OQMD in space group Pnma too but with its atoms arranged differently.", "The ground state's band edges weren't searched for again with spin–orbit coupling, so its gap with that may be too wide."]}, "run_times": {"this_property": ["Our DFT code, r²SCAN+rVV10 single point with density of states, 2 runs (24 atoms, 54 k-points, 300-point k-mesh for the density of states): 2.0 to 2.4 min each on 16 vCPUs (Intel Xeon).", "Of these, the runs added for the analysis of the shells (methods run: r²SCAN+rVV10) used 38 vCPU-minutes.", "Of these, the runs added for the analysis of the band edges (methods run: r²SCAN+rVV10) used 31 vCPU-minutes.", "A calculation may also rest on runs that weren't added for it."]}}